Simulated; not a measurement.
{"step": "Ru(chd)* → Ru(cyclo[CH2CHCHCHCHCH])* + H*", "abbreviations": {"chd": "1,3-cyclohexadiene, C6H8"}, "face": "CsCl-type RuSi(110)", "about": "Part of a network of reactions for the thermal atomic layer deposition of RuSi on itself. The slab was cut from the crystal at rev-vdW-DF2's lattice (a = 2.931 Å), and is 6.3 Å thick, with its lowest 50% of atoms held and Ru and Si outermost. In rev-vdW-DF2 it had the lowest surface energy of 8 endings of 5 low-index faces that aren't polar, each in its smallest cell, at chemical potentials midway between those of the film's equilibria with its two neighbouring solids. In rev-vdW-DF2's tests of this slab with Cl, CO and an adatom, a finer k-mesh than the energies' moved an energy of adsorption by up to 0.03 eV (1.5%), a wider cell (where the site was the same) by 0.02 eV (1.1%), and more held layers by 0.04 eV (2.2%), where the percentages are of those energies' mean size. The film is taken to be this form of the crystal, though it may grow in another, or be amorphous.", "method": "Plane-wave PAW DFT in our DFT code. rev-vdW-DF2 made the structures and vibrations, from starts that learned potentials proposed, and r²SCAN+rVV10, optB88-vdW and RPBE are single points on those structures. optB88-vdW is close kin to rev-vdW-DF2, so their agreement shows little, and RPBE has no dispersion, so it binds large fragments too weakly. A star marks what is adsorbed. Each fragment is alone in its cell on a clean face, where a film that grows is crowded and rough. Energies are electronic, with no zero-point energy unless they say so. The slab is Ru32Si32, with its lowest 32 atoms held, in a cell of 0.97 nm² by 25 Å, with a dipole correction. Its k-mesh is 2×2 shifted for structures and 3×3 for energies, which are extrapolated from a Gaussian smearing of 0.2 eV. Each energy had a search for lower electronic states. rev-vdW-DF2's also tested for a magnet, and the other methods have spin only where it found one. Wavenumbers are with the slab held still, so by the reduced mass the stretch of a bond to one of its atoms is too low, by up to about half where that atom is much the lighter. Reactants and products are each at their lowest found, and apart, from runs that aren't among those timed here. Atoms count as bonded within 1.22 times the sum of their covalent radii plus 0.1 Å, and hollows of different stacking aren't told apart.", "search": "The learned potential PET-MAD began 18 scans and 40 guesses with the bonds half made, and refined the lowest, which it also tried at 24 other places. Another learned potential climbed from 32 copies of the lowest tops. DFT tried 1 of the lowest paths, and a lower one may exist. Moves between sites and conformers are taken to be faster than the step. One calculator jumped between all these structures, which is the likely cause of any warning on its trajectory's energy.", "known_errors": ["Against 15 barriers of small molecules on Ru, Rh, Ir and NiAl, derived from measurements (three are those of functionals that match molecular beams, one of them RPBE), the mean absolute error was 0.41 eV (46% of the mean size) in rev-vdW-DF2, 0.50 (55%) in r²SCAN+rVV10, 0.35 (39%) in optB88-vdW and 0.16 (18%) in RPBE. On average rev-vdW-DF2 put the 7 from the gas 0.56 eV (77%) too low, the 5 splittings on the surface 0.29 eV (31%) too low and the 3 recombinations 0.28 eV (22%) too high. In rev-vdW-DF2, 29 differences between them of over 0.2 eV (0.87 on average) were 58% off, and 86% had the right sign. So rev-vdW-DF2 missed our pass mark (0.2 eV and 25%, with differences under 50% off and 85% right in sign). RPBE met it. Trends between faces are barely tested. No measured case had a halogen, a precursor or a large ligand, or was on Mo or a silicide.", "In all 26 whole reactions that were checked against tabulated enthalpies (of metal halides, carbonyls and RuO₄), all four methods put the way from the gaseous precursor to the film too far uphill, by a mean 1.6 to 1.9 eV a molecule (47% to 57% of the mean size). Their spread doesn't show this error, and how it's shared among the steps is unknown.", "A random 162 steps were searched again on PET-MAD alone, about three times as hard and from another seed. In rev-vdW-DF2 its top was over 0.1 eV lower (about 14% of a typical barrier) in 24, and that much higher in 11. Only 10 of the lower ones were converged saddles that lead to the products, and those were at most 0.5 eV lower.", "As a test of the program alone, VASP made r²SCAN+rVV10 single points on the same structures for 1099 steps of smaller fragments without spin. Its barriers differed from our DFT code's by a mean 0.004 eV (0.6% of their mean size), and by at most 0.03."], "outcome": "The top is a saddle that was converged on DFT's forces, with a negative curvature along its mode. DFT relaxations from its two sides gave the structures before and after it. Those could stop at 0.05 eV/Å, so either may be a shelf and no true minimum.", "top_above_the_reactants_eV": {"rev-vdW-DF2": 0.43, "r²SCAN+rVV10": 0.42, "optB88-vdW": 0.53, "RPBE": 0.48, "range": "0.11 eV, 24% of their mean size (0.11 eV without RPBE)"}, "reaction_energy_eV": {"rev-vdW-DF2": 0.09, "r²SCAN+rVV10": 0.08, "optB88-vdW": 0.16, "RPBE": 0.2, "range": "0.12 eV, 91% of their mean size (0.08 eV without RPBE)", "signs": "agree"}, "rates": {"about": "By transition-state theory, at kT/h over the highest in free energy of the top and the two sides, with no tunnelling, diffusion or count of equivalent paths. Where two fragments meet, a constant is per site, and is to be multiplied by both coverages. The adsorbate's atoms vibrate harmonically on a rigid slab, with imaginary modes and those under 50 cm⁻¹ raised to that, which understates the entropy of what is loosely bound.", "°C": [200, 300, 400], "forward": {"rev-vdW-DF2_zero_point_change_to_the_top_eV": -0.14, "rev-vdW-DF2_prefactor_over_the_top_at_300_°C_per_s": "7.7e+12", "log10_rate_constant_per_s": {"rev-vdW-DF2": [9.7, 10.3, 10.8], "r²SCAN+rVV10": [9.9, 10.5, 10.9], "optB88-vdW": [8.6, 9.4, 10.0], "RPBE": [9.2, 9.9, 10.4], "range": [1.3, 1.1, 0.9], "range_without_RPBE": [1.3, 1.1, 0.9]}}, "backward": {"rev-vdW-DF2_zero_point_change_to_the_top_eV": 0.01, "rev-vdW-DF2_prefactor_over_the_top_at_300_°C_per_s": "4.6e+12", "log10_rate_constant_per_s": {"rev-vdW-DF2": [9.0, 9.6, 10.1], "r²SCAN+rVV10": [9.0, 9.6, 10.1], "optB88-vdW": [8.6, 9.3, 9.8], "RPBE": [9.6, 10.1, 10.5], "range": [1.0, 0.8, 0.7], "range_without_RPBE": [0.4, 0.3, 0.3]}}}, "in_rev-vdW-DF2": {"apart": {"Ru(chd)*": "Ru to 2 Ru and 2 Si", "Ru(cyclo[CH2CHCHCHCHCH])*": "Ru to 2 Ru and 2 Si", "H*": "H to 1 Ru"}, "along_the_path": {"before": {"eV_against_the_top_on_the_structures_mesh": -0.09, "parting_C8–H10_Å": 1.18, "bonded": "Ru to 2 Ru and 2 Si"}, "top": {"eV_against_the_top_on_the_structures_mesh": 0.0, "parting_C8–H10_Å": 1.46, "bonded": "Ru to 2 Ru and 2 Si"}, "after": {"eV_against_the_top_on_the_structures_mesh": -0.61, "parting_C8–H10_Å": 2.52, "bonded": "Ru to 2 Ru and 2 Si; H to 1 Ru"}}, "at_the_top": {"bonds_to_the_slab_Å": {"Ru1–Si(s)": [2.37, 2.44], "Ru1–Ru(s)": [2.78, 2.9]}, "own_bonds_Å": {"Ru1–C2": 2.23, "Ru1–C4": 2.23, "C2–C4": 1.43, "Ru1–C6": 2.18, "C4–C6": 1.43, "Ru1–C8": 2.23, "C6–C8": 1.45, "Ru1–H10": 1.7, "C8–C11": 1.52, "Ru1–C14": 2.25, "C2–C14": 1.41, "C11–C14": 1.52}, "bader_charge_e": -0.01, "bader_charges_e": {"Ru1": 0.05, "C2": -0.08, "C4": -0.09, "C6": -0.1, "C8": -0.06, "C11": 0.08, "C14": -0.09}, "work_function_eV": {"clean": 5.14, "with_it": 3.9}, "d_band_centre_of_the_bonded_atoms_when_clean_eV": -1.33, "largest_move_of_a_slab_atom_Å": 0.12, "wavenumbers_cm-1": "645i 44 51 64 102 112 131 272 315 337 392 450 545 551 591 657 774 814 865 869 888 910 937 978 1017 1059 1096 1117 1126 1168 1269 1300 1361 1396 1425 1428 1466 1758 2867 2989 3014 3075 3081 3085 3099", "structure_Å": "Ru1 0.00 0.00 1.79; C2 -1.21 0.95 3.42; H3 -2.01 1.65 3.17; C4 0.14 1.42 3.50; H5 0.36 2.49 3.42; C6 1.21 0.48 3.55; H7 2.24 0.82 3.48; C8 0.90 -0.94 3.61; H9 1.75 -1.61 3.79; H10 0.82 -1.42 2.23; C11 -0.45 -1.34 4.18; H12 -0.66 -2.39 3.95; H13 -0.49 -1.23 5.29; C14 -1.44 -0.44 3.46; H15 -2.45 -0.81 3.26; Si(s) 0.75 1.29 -0.04; Si(s) -1.07 -1.29 0.03; Ru(s) -1.83 1.16 -0.14; Ru(s) 1.56 -1.24 -0.14"}}, "run_times": ["a search for a fragment's poses with the learned potential PET-MAD (79 atoms): 703 s on 16 vCPUs (AMD EPYC).", "a search for a step's saddles with the learned potential PET-MAD (79 atoms): 1,269 s on 16 vCPUs (AMD EPYC).", "rev-vdW-DF2 search for a saddle and its ends in our DFT code, with the learned potential PET-MAD choosing the steps (79 atoms): 309 s on 16 vCPUs (AMD EPYC).", "rev-vdW-DF2 relaxation of a slab in our DFT code (64 atoms): 22 s on 16 vCPUs (AMD EPYC).", "rev-vdW-DF2 single point on a slab in our DFT code, with a search for lower electronic states, 3 runs (64 to 79 atoms): 13 to 278 s each on 16 vCPUs (AMD EPYC).", "r²SCAN+rVV10 single point on a slab in our DFT code, with a search for lower electronic states, 2 runs (64 to 79 atoms): 79 to 129 s each on 16 vCPUs (AMD EPYC).", "optB88-vdW single point on a slab in our DFT code, with a search for lower electronic states, 2 runs (64 to 79 atoms): 22 to 27 s each on 16 vCPUs (AMD EPYC).", "RPBE single point on a slab in our DFT code, with a search for lower electronic states, 2 runs (64 to 79 atoms): 19 to 23 s each on 16 vCPUs (AMD EPYC).", "searches for saddles and their ends with a learned potential, and not DFT (79 atoms): 13 s on one shared H100.", "rev-vdW-DF2 force constants of an adsorbate by finite differences in our DFT code, 3 runs (79 atoms): 387 to 590 s each on 16 vCPUs (AMD EPYC)."]}